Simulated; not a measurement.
{"formula": "Sr5AuZn4", "space_group": "P4/mmm", "property": "plasma frequency and Fermi velocity", "method": {"name": "r²SCAN", "program": "The DFT code and BoltzTraP2 26.3.1", "known_error": "In our tests on 28 metals, its plasma frequencies missed the measured ones by 13% in the median and were mostly too high, most of all in the magnets Fe and FeSn, at 1.7 and 2.6 times the measured."}, "notes": ["BoltzTraP2 interpolated the bands from 507 irreducible k-points. The sums over the Fermi surface are at 300 K, without spin–orbit coupling. The plasma frequency is Drude's, unscreened. All electrons are taken to have one mean free path λ, which isn't calculated. Correlations that make electrons heavier are left out."], "values": {"plasma_frequency_eV": 4.57, "rms_fermi_velocity_1e5_m_per_s": 5.85, "resistivity_times_mean_free_path_1e-16_ohm_m2": 15.6, "lowest_plasma_frequency_eV": 4.37, "highest_plasma_frequency_eV": 4.67, "resistivity_times_mean_free_path_along_best_axis_1e-16_ohm_m2": 14.1, "resistivity_times_mean_free_path_along_worst_axis_1e-16_ohm_m2": 19.7}, "structure": {"cell": {"a": 3.865, "c": 19.359}, "sites": [["Sr", "1a", 0, 0, 0], ["Sr", "2g", 0, 0, 0.201], ["Sr", "2g", 0, 0, 0.4033], ["Au", "1d", 0.5, 0.5, 0.5], ["Zn", "2h", 0.5, 0.5, 0.101], ["Zn", "2h", 0.5, 0.5, 0.3]], "relaxed_in": "r²SCAN", "starting_structure": "a calculated one from the Alexandria database"}, "ground_state": {"method": "r²SCAN", "program": "dft", "energy_above_hull_meV_per_atom": 51, "magnetic_order": "none"}, "notes_on_the_results": {"notes": ["The plasma frequency is 4.67 eV in the ab plane and 4.37 along c, with a root mean square of 4.57. On their own k-mesh, these sums have 0.68 states per eV and atom at the Fermi level.", "The resistivity times λ is 14.1 × 10⁻¹⁶ Ω m² in the ab plane and 19.7 along c, with a harmonic mean of 15.6."]}, "run_times": {"this_property": ["r²SCAN single point with band energies (10 atoms, 144 k-points, bands at 44 k-points): 12 s on 4 vCPUs (AMD EPYC).", "r²SCAN single point with band energies, 6 runs (10 atoms, 144 k-points): from 13 s (bands at 98 k-points) to 20 s (bands at 320 k-points) on 16 vCPUs, summing to 1.7 min.", "BoltzTraP2, band interpolation and Boltzmann transport, 4 runs (10 atoms, 12 bands): from 12 s (44 irreducible k-points) to 16 s (507 irreducible k-points) on 4 vCPUs (AMD EPYC), summing to 58 s.", "Together these used 31 vCPU-minutes."]}}